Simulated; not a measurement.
{"step": "BHF2* → BF2* + H*", "face": "Ir(111)", "about": "Part of a network of reactions for the thermal atomic layer deposition of Ir on itself. The slab was cut from the crystal at rev-vdW-DF2's lattice (a = 3.859 Å), and is 11.1 Å thick, with its lowest 67% of atoms held. In rev-vdW-DF2's tests of this slab with Cl, CO and an adatom, a finer k-mesh than the energies' moved an energy of adsorption by up to 0.02 eV (1.0%), a wider cell (where the site was the same) by 0.05 eV (2.3%), and more held layers by 0.06 eV (2.9%), where the percentages are of those energies' mean size.", "method": "Plane-wave PAW DFT in our DFT code. rev-vdW-DF2 made the structures and vibrations, from starts that learned potentials proposed, and r²SCAN+rVV10, optB88-vdW and RPBE are single points on those structures. optB88-vdW is close kin to rev-vdW-DF2, so their agreement shows little, and RPBE has no dispersion, so it binds large fragments too weakly. A star marks what is adsorbed. Each fragment is alone in its cell on a clean face, where a film that grows is crowded and rough. Energies are electronic, with no zero-point energy unless they say so. The slab is Ir96, with its lowest 64 atoms held, in a cell of 1.03 nm² by 30 Å, with a dipole correction. Its k-mesh is 2×2 shifted for structures and 3×3 shifted for energies, which are extrapolated from a Gaussian smearing of 0.2 eV. Each energy had a search for lower electronic states. rev-vdW-DF2's also tested for a magnet, and the other methods have spin only where it found one. Wavenumbers are with the slab held still, so by the reduced mass the stretch of a bond to one of its atoms is too low, by up to about half where that atom is much the lighter. Reactants and products are each at their lowest found, and apart, from runs that aren't among those timed here. Free molecules and solids were relaxed in rev-vdW-DF2 too, in cells and meshes of their own, and each method has one cutoff for them and the slab. Atoms count as bonded within 1.22 times the sum of their covalent radii plus 0.1 Å, and hollows of different stacking aren't told apart.", "search": "The learned potential PET-MAD began 18 scans and 40 guesses with the bonds half made, and refined the lowest. DFT tried 1 of the lowest paths, and a lower one may exist. Moves between sites and conformers are taken to be faster than the step. One calculator jumped between all these structures, which is the likely cause of any warning on its trajectory's energy.", "known_errors": ["Against 15 barriers of small molecules on Ru, Rh, Ir and NiAl, derived from measurements (three are those of functionals that match molecular beams, one of them RPBE), the mean absolute error was 0.41 eV (46% of the mean size) in rev-vdW-DF2, 0.50 (55%) in r²SCAN+rVV10, 0.35 (39%) in optB88-vdW and 0.16 (18%) in RPBE. On average rev-vdW-DF2 put the 7 from the gas 0.56 eV (77%) too low, the 5 splittings on the surface 0.29 eV (31%) too low and the 3 recombinations 0.28 eV (22%) too high. In rev-vdW-DF2, 29 differences between them of over 0.2 eV (0.87 on average) were 58% off, and 86% had the right sign. So rev-vdW-DF2 missed our pass mark (0.2 eV and 25%, with differences under 50% off and 85% right in sign). RPBE met it. Trends between faces are barely tested. No measured case had a halogen, a precursor or a large ligand, or was on Mo or a silicide.", "A random 162 steps were searched again on PET-MAD alone, about three times as hard and from another seed. In rev-vdW-DF2 its top was over 0.1 eV lower (about 14% of a typical barrier) in 24, and that much higher in 11. Only 10 of the lower ones were converged saddles that lead to the products, and those were at most 0.5 eV lower.", "As a test of the program alone, VASP made r²SCAN+rVV10 single points on the same structures for 1099 steps of smaller fragments without spin. Its barriers differed from our DFT code's by a mean 0.004 eV (0.6% of their mean size), and by at most 0.03."], "outcome": "In DFT a rough band between a minimum of the reactants and one of the products showed no saddle above both, so the top is the highest minimum on it.", "top_above_the_free_molecule_eV": {"rev-vdW-DF2": -0.19, "r²SCAN+rVV10": -0.31, "optB88-vdW": -0.25, "RPBE": 0.15, "range": "0.46 eV, 204% of their mean size (0.12 eV without RPBE)", "signs": "differ, but only by RPBE's"}, "rates": {"about": "By transition-state theory, at kT/h over the highest in free energy of the top and the two sides, with no tunnelling, diffusion or count of equivalent paths. Where two fragments meet, a constant is per site, and is to be multiplied by both coverages. The adsorbate's atoms vibrate harmonically on a rigid slab, with imaginary modes and those under 50 cm⁻¹ raised to that, which understates the entropy of what is loosely bound.", "°C": [200, 300, 400], "backward": {"rev-vdW-DF2_zero_point_change_to_the_top_eV": 0.05, "rev-vdW-DF2_prefactor_over_the_top_at_300_°C_per_s": "2.1e+14", "log10_rate_constant_per_s": {"rev-vdW-DF2": [1.5, 3.8, 5.4], "r²SCAN+rVV10": [-0.6, 2.1, 4.0], "optB88-vdW": [2.3, 4.5, 6.0], "RPBE": [3.6, 5.6, 6.9], "range": [4.2, 3.5, 2.9], "range_without_RPBE": [2.9, 2.4, 2.0]}}}, "in_rev-vdW-DF2": {"apart": {"BF2*": "B to 1 Ir", "H*": "H to 1 Ir"}, "along_the_path": {"before": {"eV_against_the_top_on_the_structures_mesh": 0.0, "parting_B2–H3_Å": 1.2, "bonded": "no bond to the slab"}, "top": {"eV_against_the_top_on_the_structures_mesh": 0.0, "parting_B2–H3_Å": 1.2, "bonded": "no bond to the slab"}, "after": {"eV_against_the_top_on_the_structures_mesh": -0.97, "parting_B2–H3_Å": 2.42, "bonded": "B to 1 Ir; H to 2 Ir"}}, "at_the_top": {"bonds_to_the_slab_Å": "none, and the nearest contact is 2.99 Å", "own_bonds_Å": {"F1–B2": 1.33, "B2–H3": 1.2, "B2–F4": 1.33}, "bader_charge_e": -0.05, "bader_charges_e": {"F1": -0.83, "B2": 2.19, "H3": -0.57, "F4": -0.83}, "work_function_eV": {"clean": 5.75, "with_it": 5.74}, "largest_move_of_a_slab_atom_Å": 0.01, "wavenumbers_cm-1": "10 23 38 47 59 118 514 836 1040 1111 1343 2582", "structure_Å": "F1 0.00 0.00 3.35; B2 0.03 1.32 3.20; H3 -0.98 1.94 3.00; F4 1.19 1.94 3.37"}}, "notes": ["BHF2* has no energy, as it relaxed to BF2* + H*.", "No barrier was sought between the gas and its adsorbed state."], "run_times": ["a search for a fragment's poses with the learned potential PET-MAD (100 atoms): 863 s on 16 vCPUs (AMD EPYC).", "a search for a step's saddles with the learned potential PET-MAD (100 atoms): 1,613 s on 16 vCPUs (Intel Xeon).", "rev-vdW-DF2 search for a saddle and its ends in our DFT code, with the learned potential PET-MAD choosing the steps (100 atoms): 5,598 s on 16 vCPUs (Intel Xeon).", "rev-vdW-DF2 relaxation of a slab in our DFT code (96 atoms): 58 s on 16 vCPUs (AMD EPYC).", "rev-vdW-DF2 single point on a slab in our DFT code, with a search for lower electronic states, 3 runs (96 to 100 atoms): 37 to 1,101 s each on 16 vCPUs (AMD EPYC, Intel Xeon).", "r²SCAN+rVV10 single point on a slab in our DFT code, with a search for lower electronic states, 2 runs (96 to 100 atoms): 276 to 562 s each on 16 vCPUs (AMD EPYC, Intel Xeon).", "optB88-vdW single point on a slab in our DFT code, with a search for lower electronic states, 2 runs (96 to 100 atoms): 70 to 114 s each on 16 vCPUs (AMD EPYC, Intel Xeon).", "RPBE single point on a slab in our DFT code, with a search for lower electronic states, 2 runs (96 to 100 atoms): 52 to 90 s each on 16 vCPUs (AMD EPYC, Intel Xeon).", "rev-vdW-DF2 force constants of an adsorbate by finite differences in our DFT code (100 atoms): 2,465 s on 16 vCPUs (Intel Xeon)."]}